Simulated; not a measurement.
{"formula": "SbSeF", "space_group": "P3m1", "property": "refractive index and optical absorption", "method": {"name": "r²SCAN+rVV10 by independent particles, moved to HSE06's gap, without excitons, local fields, phonons or spin–orbit coupling", "program": "dft", "known_error": "In our tests on 54 crystals with direct gaps over 1.2 eV, it missed the refractive index measured below the gap by 3% on average, while Abbe numbers were about a quarter too high, and absorption near the edge was often only half the measured."}, "notes": ["Local fields would lower the index and the absorption most for light polarised perpendicular to its layers. In our tests on four layered semiconductors, that index less the one within the layers was 0.2 to 0.6 too high, so a large birefringence may be half the real one, and a small one many times too small or of the wrong sign. If p, d or f levels of Sb form a band edge, spin–orbit coupling mixes them, which can shrink the spread between polarisations.", "The onsets share the error of HSE06's gap. In our tests on 150 semiconductors to which it gave 1 to 4 eV, HSE06 missed the measured gap by 0.3 eV on average, and was up to about 1 eV too narrow in ionic ones.", "The remaining notes are on the crystal's structure and ground state.", "With spin–orbit coupling a gap in r²SCAN+rVV10 is usually too narrow, so it needn't be nearer the real one than the gap without."], "caution": "Some of these results are doubtful; see the notes after them.", "values": {"refractive_index_at_long_wavelengths": 2.95, "electronic_permittivity": 8.7, "refractive_index_at_589_nm": 3.28, "refractive_index_at_589_nm_by_polarisation": {"across c": 3.37, "along c": 3.08}, "birefringence_at_long_wavelengths": 0.165, "birefringence_at_589_nm": 0.29, "abbe_number": null, "onset_of_direct_absorption_at_1_per_μm_eV": 1.29, "onset_above_band_gap_eV": 0.09, "onset_of_direct_absorption_at_10_per_μm_eV": 2.7, "direct_absorption_at_589_nm_per_μm": 2.6, "efficiency_of_an_ideal_solar_cell_0.5_μm_thick_by_direct_absorption_percent": 27.8}, "structure": {"cell": {"a": 3.95, "c": 4.698}, "sites": [["Sb", "1a", 0, 0, 0], ["Se", "1b", "1/3", "2/3", 0.3323], ["F", "1c", "2/3", "1/3", 0.8361]], "relaxed_in": "r²SCAN+rVV10", "starting_structure": "a calculated one from the Alexandria database"}, "ground_state": {"method": "r²SCAN+rVV10", "program": "dft", "energy_above_hull_meV_per_atom": 105, "magnetic_order": "none"}, "notes_on_the_results": {"notes": ["Every transition is moved up by 0.29 eV, which makes the least direct gap 1.21 eV, as in HSE06. That is also its band gap.", "The transition across r²SCAN+rVV10's least direct gap, at A, is allowed: its Kane energy 2|p|²/m is 1.36 eV, as a mean over polarisations (0.00 across c and 4.1 along c).", "Some polarisation reaches 1 per μm at 1.22 eV, and at 1.75 eV all of them do, a spread of 0.53 eV. By axis, it is first reached at 1.75 eV across c and 1.22 eV along c.", "Up to 8 eV, the mean ε₂, smoothed by 0.1 eV, has a peak of 17 at 4.8 eV.", "Light of 589 nm lies above the direct gap, so the index there is the real part of a complex one, which we haven't tested and which can change fast with the wavelength. The mean index rises by 0.3723 from 656 to 486 nm, for an Abbe number of 6.1, which doesn't count, since the crystal absorbs at or near those wavelengths.", "Sunlight (AM1.5G) offers 39.6 mA/cm² above the band gap of 1.21 eV, of which a film 500 nm thick on a mirror, with no reflection at its front, absorbs 33.2. With only the radiative loss of a perfect absorber with that gap, a film's efficiency would be 27.8%.", "Spin–orbit coupling, which is left out, narrows the least direct gap by 0.10 eV, and may move the onsets by as much.", "The remaining notes are on the crystal's structure and ground state.", "At its size, the gap in r²SCAN+rVV10 is typically 20 to 40% too narrow, by our tests, and can be under half the real one."]}, "run_times": {"this_property": ["HSE06 single point with band energies (3 atoms, 288 k-points, bands at 2 k-points): 17 s on 16 vCPUs (AMD EPYC).", "r²SCAN+rVV10 single point with independent-particle optics (3 atoms, 486 k-points, 32 bands, k·p interpolation between the k-points): 17 s on 4 vCPUs (AMD EPYC).", "r²SCAN+rVV10 single point with independent-particle optics (3 atoms, 486 k-points, 1 k-point for the optics, 6 empty bands): 8 s on 4 vCPUs (AMD EPYC).", "Together these used 6.2 vCPU-minutes."]}}